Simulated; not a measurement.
{"formula": "C10H8AuCl2N3O3", "space_group": "C2/c", "property": "Mössbauer parameters", "of": {"nucleus": "197Au"}, "method": {"name": "r²SCAN+rVV10", "program": "dft", "known_error": "Those of linear gold(I) were 11 to 38% too small, and those of square-planar gold(III) up to 1.9 mm/s off, most of all where the measured one is near zero."}, "notes": ["Spin–orbit coupling is left out, which can move the gradients at and beside Au. In our tests it moved some heavy elements' by next to nothing, and Bi's in Bi₂Se₃ by over half.", "Where the asymmetry is near 1, the signs and Vzz's axis say little."], "caution": "The crystal's structure or ground state is in some doubt; see the notes after the results.", "values": {"sites": {"Au": {"isomer_shift_mm_per_s": null, "quadrupole_splitting_mm_per_s": -0.67, "Vzz_1e21_V_per_m2": -5.59, "asymmetry": 0.93, "Vzz_axis": "along b"}}}, "structure": {"cell": {"a": 6.747, "b": 13.879, "c": 12.63, "beta": 93.29}, "sites": [["Au", "4e", 0, 0.1701, 0.25], ["C", "8f", 0.0549, 0.0302, 0.8012], ["C", "8f", 0.1124, 0.1127, 0.8568], ["C", "8f", 0.203, 0.0675, 0.4353], ["C", "8f", 0.2155, 0.1033, 0.9545], ["C", "8f", 0.2382, 0.4875, 0.0054], ["O", "4e", 0, 0.5222, 0.25], ["O", "8f", 0.0928, 0.3421, 0.8233], ["N", "4e", 0, 0.6122, 0.25], ["N", "8f", 0.1006, 0.058, 0.3423], ["H", "8f", 0.0769, 0.1835, 0.8246], ["H", "8f", 0.1588, 0.4965, 0.9289], ["H", "8f", 0.2352, 0.1405, 0.461], ["H", "8f", 0.2395, 0.3337, -0.0003], ["Cl", "8f", 0.1211, 0.2878, 0.3615]], "relaxed_in": "r²SCAN+rVV10", "starting_structure": "a measured one from the Crystallography Open Database"}, "ground_state": {"method": "r²SCAN+rVV10", "program": "dft", "energy_above_hull_meV_per_atom": 420, "magnetic_order": "none"}, "notes_on_the_results": {"notes": ["The parameters are for atoms at rest. Velocities are for the γ ray of 77.3 keV. The splitting has the sign of eQVzz, for the ground level's tabulated quadrupole moment Q of +547 mb (Stone, IAEA, INDC(NDS)-0833, 2021).", "At Au the isomer shift comes out as +1.37 mm/s.", "By Löwdin's projections in the DFT code, Au's d orbitals hold 9.13 electrons, and dxy + dx²−y² − (dxz + dyz)/2 − dz² is +0.35, with z along the axis of Vzz. These counts move charge from anions to cations, so they compare only between sites with like neighbours, and to about 0.03 electron. A positive imbalance makes Vzz more positive, but uneven p orbitals, which aren't counted, often outweigh it.", "The isomer shift is against a source in Pt, from the density at the nucleus by a straight line that is fitted to the measured shifts of 12 sites. It misses those by nearly a fifth of their range, so the shift isn't given as a value.", "The remaining notes are on the crystal's structure and ground state.", "Its volume ends 6% smaller than in the measured structure from which it began. The calculation leaves out thermal and zero-point expansion.", "In our tests on crystals of molecules, so narrow a gap in r²SCAN+rVV10 was typically 25 to 40% narrower than HSE06's."]}, "run_times": {"this_property": ["r²SCAN+rVV10 single point with electric field gradients (54 atoms, 75 k-points): 79 s on 4 vCPUs (Intel Xeon).", "r²SCAN+rVV10 single point (54 atoms, 75 k-points): 22 s on 16 vCPUs (AMD EPYC).", "Together these used 11 vCPU-minutes."]}}